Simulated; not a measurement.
{"material": "amorphous SiO₂/largely crystalline HfO₂ with an oxide layer of 50% Mo and 50% Zr", "family": "dipole layers between amorphous silica and largely crystalline hafnia", "design": {"dopant": "Zr", "codopant": "Mo", "share": 50}, "added_cations_1e14_per_cm2": {"Mo": 3.63, "Zr": 3.63}, "method": "Learned potentials made this structure. NEP89 quenched the two films, and PET-MAD relaxed them, and then, with every mass set to 25 u, melted the middle of the stack at 5000 K, held it at 3200 K for 4.5 ps, cooled it to 1400 K in 9 ps and then to 100 K, and relaxed it. r²SCAN at 500 eV (PAW, Γ point, dipole correction) then relaxed it for up to 12 steps, towards 0.12 eV/Å. Atoms tagged 0 stayed where the potentials put them, and those tagged 2 moved as one body. The undoped stacks' and crystalline oxides' values were calculated beforehand in the DFT code, with the same PAW files. A threshold shift is the vacuum step of a blank, which is the same stack with a layer of HfO₂, less this stack's.", "check_against_measurements": "This method missed its check: for six elements, differences between mean shifts were 0.32 V off, where 0.25 was allowed and predicting no change gives 0.44. That supports a large change's direction, and not its size. The other quantities are unchecked. No measured shift was compared for Mo. No measured shift was compared for Zr.", "limits": "There is no silicon channel, gate metal or fixed charge, and the layer was put at the interface by hand. The potentials have no explicit long-range electrostatics. PET-MAD's energies favour large dipoles more than r²SCAN's do, so it probably exaggerates differences between layers. The slab's free faces can set its gap. The melt's height is fixed by an assumed volume for each oxide, which the added thickness mostly repeats.", "note": "This is one small glass. Its step scatters from glass to glass by 0.6 to 1.2 V, depending on the layer, so only the mean of many is a prediction. A state's shares are as the DFT code divides it among the atoms, and another division would give other shares.", "zero_of_the_shifts": "The blank only adds HfO₂ to HfO₂, which should shift nothing, yet its vacuum step lies 0.26 ± 0.05 V from that of the stack with no layer, for an unknown cause. So the zero of these shifts is unsure by about that much, and those from the blank were mostly more negative than the measured ones. This layer's mean shift is negative from the blank and positive from the stack with no layer, so the calculation doesn't show which way it moves a threshold.", "threshold_shift_of_all_cells_V": {"mean": -0.153, "standard_error": 0.071, "cells": 123, "mean_from_the_stack_with_no_layer": 0.115}, "r2SCAN": {"vacuum_step_hafnia_less_silica_eV": -2.841, "slab_gap_eV": 0.705, "highest_filled_state_shares": {"O": 0.96, "Si": 0.04, "Hf": 0.0, "Mo": 0.0, "Zr": 0.0}, "lowest_empty_state_shares": {"O": 0.38, "Si": 0.0, "Hf": 0.04, "Mo": 0.57, "Zr": 0.0}, "threshold_shift_V": 1.291, "largest_force_left_eV_per_angstrom": 0.117, "dopants": {"Mo": {"effective_coordination_number": 4.18, "oxygen_bond_angstrom": 1.811, "share_of_its_oxygens_on_Si": 0.06, "share_of_its_oxygens_on_Hf": 0.62}, "Zr": {"effective_coordination_number": 4.84, "oxygen_bond_angstrom": 2.045, "share_of_its_oxygens_on_Si": 0.21, "share_of_its_oxygens_on_Hf": 0.68}}, "Si_O_Si_bridges": 46, "oxygens_on_one_Si": 5, "O_O_bonds": 0}, "structure_from_the_learned_potentials": {"cell_angstrom": [10.5, 10.5, 30.0], "elements": "O O Si O O O O O O O Si O O O Si Si O O Si Si O O Si Si O O Si O Si Si O Si Si Si Si Si O Si Si O Si O Si O O O O O Si O O O O O O Si O O O O O O O Si O O Si O O O O O Hf O O Hf O O O O O Hf Hf Hf O Hf O O O O Hf O O O Hf O O Hf Hf O O O O O O O Hf O O O Hf Hf Hf O O O O O O O O Hf O O O Hf Hf Hf O Hf O Hf O O Hf O O O O Hf Hf Hf O O O O Mo O O Mo Zr O O O O Zr Zr O O Zr O Mo O O O O O O Mo O O O", "tags": "0101110100101101000010010111110001110000000001010000111101111101111110002112122122111122222122111122112112122111211221212211211212222112112212211111111111111111111111111111", "positions_angstrom": [[8.918, 8.432, 8.342], [5.366, 3.011, 17.968], [9.775, 1.052, 7.108], [7.713, 9.992, 10.107], [9.759, 8.504, 10.951], [5.474, 0.462, 11.018], [4.837, 8.443, 7.94], [3.061, 6.635, 11.396], [6.283, 1.078, 8.556], [0.777, 1.049, 6.521], [4.288, 7.145, 12.342], [5.702, 6.305, 5.511], [0.594, 0.564, 11.079], [5.139, 6.566, 9.922], [7.134, 6.383, 6.384], [1.448, 0.325, 12.416], [3.78, 4.45, 5.256], [2.109, 9.531, 5.396], [1.842, 8.138, 6.237], [5.511, 2.351, 7.91], [8.207, 7.86, 17.121], [2.535, 3.349, 7.21], [4.111, 5.93, 5.907], [8.362, 3.671, 10.494], [6.579, 3.515, 7.687], [0.957, 9.315, 12.884], [0.22, 1.674, 9.967], [3.709, 4.329, 12.191], [10.171, 8.303, 12.518], [8.483, 8.567, 9.929], [4.159, 5.885, 7.531], [8.142, 3.76, 7.409], [2.794, 3.078, 8.779], [0.192, 2.563, 14.272], [2.657, 5.077, 11.127], [10.32, 5.111, 12.42], [8.94, 2.442, 6.809], [2.239, 0.499, 6.094], [9.228, 8.556, 6.751], [8.087, 7.658, 5.982], [5.133, 6.892, 8.374], [8.111, 5.044, 6.384], [3.501, 2.99, 5.945], [4.367, 2.756, 8.979], [4.866, 2.257, 6.436], [9.863, 2.802, 10.667], [2.849, 6.98, 5.588], [6.869, 4.612, 10.566], [3.508, 9.333, 8.269], [3.264, 0.193, 7.375], [6.653, 6.576, 7.926], [2.259, 8.384, 7.806], [4.54, 8.708, 12.105], [1.156, 4.835, 11.573], [3.244, 2.027, 19.281], [4.169, 10.058, 11.263], [0.204, 7.961, 6.294], [2.737, 4.494, 9.637], [7.472, 2.203, 10.624], [7.547, 7.333, 10.469], [3.899, 6.646, 13.871], [0.566, 2.902, 15.826], [8.663, 4.085, 8.92], [6.794, 0.839, 10.11], [3.498, 9.66, 9.833], [8.959, 4.802, 11.636], [6.494, 6.135, 10.778], [1.69, 2.107, 9.38], [10.45, 4.06, 13.675], [9.102, 10.183, 6.499], [2.8, 1.732, 5.163], [9.939, 0.973, 8.728], [10.283, 7.943, 24.41], [9.152, 2.214, 20.611], [8.823, 1.873, 17.865], [6.783, 2.695, 24.413], [7.042, 0.472, 13.629], [1.536, 3.989, 24.784], [3.283, 1.22, 23.023], [4.937, 7.818, 20.962], [10.281, 9.195, 22.827], [3.283, 2.694, 24.411], [1.189, 9.029, 17.384], [10.223, 8.914, 20.688], [8.504, 5.007, 17.121], [8.458, 6.645, 18.663], [8.533, 1.55, 24.837], [3.283, 6.471, 23.025], [6.784, 6.47, 23.024], [8.531, 9.238, 24.785], [8.533, 5.358, 23.312], [8.574, 7.749, 20.431], [10.284, 6.473, 23.021], [1.532, 1.548, 24.835], [1.404, 1.202, 19.631], [5.146, 5.131, 21.159], [6.888, 2.006, 19.754], [10.324, 3.898, 20.72], [3.283, 7.944, 24.412], [5.033, 1.548, 24.836], [1.566, 10.371, 21.189], [4.972, 2.658, 20.862], [10.282, 1.221, 23.024], [1.465, 7.829, 20.859], [10.486, 9.944, 16.178], [5.034, 6.798, 24.837], [6.665, 9.078, 17.237], [6.782, 9.194, 22.828], [10.282, 3.945, 22.83], [6.422, 7.778, 18.954], [6.685, 9.015, 20.691], [6.538, 4.499, 16.865], [6.784, 7.943, 24.412], [4.986, 5.862, 17.375], [7.449, 10.097, 18.983], [5.029, 3.989, 24.785], [8.53, 3.99, 24.787], [6.829, 5.158, 19.1], [6.783, 1.221, 23.025], [8.49, 10.223, 21.216], [8.535, 6.798, 24.837], [5.033, 0.108, 23.312], [8.499, 4.798, 21.247], [1.493, 5.113, 21.127], [3.283, 3.944, 22.827], [4.923, 6.35, 19.451], [6.752, 3.882, 20.755], [1.532, 0.108, 23.309], [3.297, 5.002, 19.349], [5.033, 5.358, 23.312], [5.032, 9.238, 24.785], [8.532, 0.109, 23.312], [6.783, 3.943, 22.829], [2.378, 7.938, 16.325], [3.19, 3.647, 20.795], [1.531, 9.239, 24.783], [0.544, 2.954, 18.86], [0.135, 7.848, 18.642], [3.283, 9.193, 22.827], [10.283, 2.694, 24.413], [3.209, 8.964, 20.594], [1.532, 5.359, 23.312], [1.532, 6.798, 24.837], [5.032, 10.347, 20.847], [7.357, 0.067, 16.079], [2.324, 10.042, 18.758], [8.572, 1.046, 19.332], [3.423, 4.18, 14.935], [3.044, 0.331, 12.123], [5.07, 1.676, 19.081], [1.579, 6.252, 19.293], [10.226, 10.484, 19.244], [6.938, 2.805, 15.894], [10.4, 6.71, 12.836], [5.276, 8.366, 16.072], [4.021, 6.94, 15.9], [9.009, 10.306, 14.865], [10.053, 5.366, 19.278], [1.509, 2.553, 21.147], [10.466, 4.099, 17.266], [9.354, 1.644, 14.294], [4.648, 4.447, 13.799], [5.194, 0.222, 18.14], [5.869, 5.211, 15.042], [4.761, 0.763, 15.297], [3.259, 7.553, 19.045], [1.328, 5.461, 17.404], [1.246, 1.565, 13.486], [6.239, 1.429, 14.829], [5.529, 2.891, 13.674], [9.046, 8.85, 13.56], [5.717, 6.293, 12.261]]}, "structure_after_r2SCAN": {"cell_angstrom": [10.5, 10.5, 30.0], "elements": "O O Si O O O O O O O Si O O O Si Si O O Si Si O O Si Si O O Si O Si Si O Si Si Si Si Si O Si Si O Si O Si O O O O O Si O O O O O O Si O O O O O O O Si O O Si O O O O O Hf O O Hf O O O O O Hf Hf Hf O Hf O O O O Hf O O O Hf O O Hf Hf O O O O O O O Hf O O O Hf Hf Hf O O O O O O O O Hf O O O Hf Hf Hf O Hf O Hf O O Hf O O O O Hf Hf Hf O O O O Mo O O Mo Zr O O O O Zr Zr O O Zr O Mo O O O O O O Mo O O O", "tags": "0101110100101101000010010111110001110000000001010000111101111101111110002112122122111122222122111122112112122111211221212211211212222112112212211111111111111111111111111111", "positions_angstrom": [[8.918, 8.432, 8.342], [4.76, 2.864, 17.42], [9.775, 1.052, 7.108], [7.667, 9.942, 10.124], [9.751, 8.43, 10.905], [5.429, 0.495, 10.992], [4.837, 8.443, 7.94], [2.986, 6.705, 11.269], [6.283, 1.078, 8.556], [0.777, 1.049, 6.521], [4.23, 7.158, 12.218], [5.702, 6.305, 5.511], [0.576, 0.509, 11.053], [5.126, 6.559, 9.923], [7.134, 6.383, 6.384], [1.409, 0.23, 12.388], [3.78, 4.45, 5.256], [2.109, 9.531, 5.396], [1.842, 8.138, 6.237], [5.511, 2.351, 7.91], [7.829, 7.684, 16.872], [2.535, 3.349, 7.21], [4.111, 5.93, 5.907], [8.352, 3.626, 10.48], [6.579, 3.515, 7.687], [0.893, 9.232, 12.859], [0.232, 1.657, 9.963], [3.579, 4.386, 12.072], [10.106, 8.241, 12.477], [8.457, 8.529, 9.912], [4.159, 5.885, 7.531], [8.142, 3.76, 7.409], [2.794, 3.078, 8.779], [0.072, 2.451, 14.138], [2.552, 5.154, 11.001], [10.268, 5.081, 12.389], [8.94, 2.442, 6.809], [2.239, 0.499, 6.094], [9.228, 8.556, 6.751], [8.087, 7.658, 5.982], [5.133, 6.892, 8.374], [8.111, 5.044, 6.384], [3.501, 2.99, 5.945], [4.367, 2.756, 8.979], [4.866, 2.257, 6.436], [9.874, 2.788, 10.669], [2.849, 6.98, 5.588], [6.83, 4.557, 10.55], [3.508, 9.333, 8.269], [3.264, 0.193, 7.375], [6.653, 6.576, 7.926], [2.259, 8.384, 7.806], [4.601, 8.694, 12.021], [1.053, 4.93, 11.443], [2.764, 1.877, 18.942], [4.153, 10.058, 11.232], [0.204, 7.961, 6.294], [2.687, 4.536, 9.546], [7.489, 2.156, 10.638], [7.529, 7.286, 10.481], [3.791, 6.673, 13.728], [0.334, 2.704, 15.734], [8.663, 4.085, 8.92], [6.778, 0.816, 10.102], [3.46, 9.662, 9.828], [8.883, 4.74, 11.671], [6.476, 6.079, 10.748], [1.716, 2.103, 9.428], [10.495, 3.994, 13.603], [9.102, 10.183, 6.499], [2.8, 1.732, 5.163], [9.939, 0.973, 8.728], [9.876, 7.654, 24.148], [8.4, 2.165, 20.365], [8.453, 1.478, 17.591], [6.376, 2.406, 24.151], [6.828, 0.412, 13.411], [1.129, 3.699, 24.523], [2.876, 0.931, 22.761], [4.547, 7.518, 20.689], [9.874, 8.905, 22.565], [2.876, 2.405, 24.149], [0.74, 8.839, 17.149], [9.838, 8.683, 20.441], [8.202, 4.851, 16.912], [8.106, 6.497, 18.409], [8.126, 1.26, 24.575], [2.876, 6.182, 22.763], [6.377, 6.181, 22.763], [8.124, 8.949, 24.523], [8.126, 5.069, 23.05], [8.181, 7.548, 20.219], [9.877, 6.183, 22.759], [1.125, 1.258, 24.573], [1.003, 0.97, 19.375], [4.782, 4.836, 20.899], [6.39, 1.851, 19.176], [9.882, 3.673, 20.462], [2.876, 7.655, 24.15], [4.626, 1.259, 24.574], [1.17, 10.129, 20.931], [4.569, 2.403, 20.45], [9.876, 0.932, 22.762], [1.087, 7.594, 20.603], [10.111, 9.92, 16.041], [4.627, 6.509, 24.575], [6.265, 8.893, 16.962], [6.375, 8.904, 22.566], [9.875, 3.656, 22.568], [6.082, 7.523, 18.716], [6.256, 8.748, 20.452], [6.243, 4.338, 16.606], [6.377, 7.654, 24.15], [4.658, 5.641, 17.105], [6.98, 9.897, 18.749], [4.622, 3.7, 24.523], [8.123, 3.701, 24.525], [6.445, 4.851, 18.826], [6.376, 0.932, 22.763], [8.084, 10.031, 20.953], [8.128, 6.508, 24.575], [4.626, -0.182, 23.05], [8.093, 4.643, 20.994], [1.091, 4.853, 20.878], [2.876, 3.655, 22.565], [4.572, 6.066, 19.18], [6.426, 3.572, 20.468], [1.125, -0.181, 23.048], [2.906, 4.776, 19.115], [4.626, 5.069, 23.05], [4.625, 8.949, 24.523], [8.125, -0.18, 23.05], [6.376, 3.654, 22.567], [1.844, 7.739, 16.036], [2.789, 3.398, 20.528], [1.124, 8.949, 24.521], [-0.005, 2.685, 18.659], [-0.319, 7.656, 18.434], [2.876, 8.903, 22.566], [9.876, 2.405, 24.151], [2.846, 8.722, 20.334], [1.125, 5.069, 23.05], [1.125, 6.509, 24.575], [4.613, 10.02, 20.726], [6.987, -0.148, 15.818], [1.91, 9.8, 18.519], [8.119, 0.808, 19.102], [3.425, 4.415, 14.843], [3.014, 0.242, 12.151], [4.595, 1.596, 18.591], [1.215, 6.048, 19.087], [9.79, 10.299, 19.062], [6.676, 2.59, 15.73], [10.319, 6.663, 12.87], [4.751, 8.154, 16.019], [3.496, 6.717, 15.74], [8.704, 10.298, 14.653], [9.708, 5.161, 19.051], [1.079, 2.309, 20.889], [10.126, 3.95, 17.059], [9.191, 1.604, 14.044], [4.614, 4.521, 13.603], [4.738, 0.034, 17.842], [5.961, 5.095, 14.76], [4.447, 0.648, 14.976], [2.899, 7.315, 18.767], [1.011, 5.292, 17.188], [1.18, 1.451, 13.469], [5.921, 1.35, 14.553], [5.276, 2.843, 13.479], [8.914, 8.797, 13.431], [5.621, 6.207, 12.228]]}, "run_times": ["melt and quench of 2 cells with the learned potential PET-MAD, 64 runs (172 atoms): 2,144 to 6,633 s each on 4 vCPUs (AMD EPYC, Intel Xeon).", "r²SCAN relaxation, 127 runs (172 atoms): 118 to 975 s each on 16 vCPUs (AMD EPYC, Intel Xeon).", "HSE06 single point, 4 runs (172 atoms): 532 to 841 s each on 16 vCPUs (AMD EPYC)."]}